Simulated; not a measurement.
{"material": "amorphous SiO₂/largely crystalline HfO₂ with an oxide layer of Sn, at 3.6×10¹⁴ cations/cm²", "family": "thinner and thicker dipole layers between amorphous silica and largely crystalline hafnia", "design": {"dopant": "Sn", "codopant": null, "share": 50, "cations": 4}, "added_cations_1e14_per_cm2": {"Sn": 3.63}, "method": "Learned potentials made this structure. NEP89 quenched the two films, and PET-MAD relaxed them, and then, with every mass set to 25 u, melted the middle of the stack at 5000 K, held it at 3200 K for 4.5 ps, cooled it to 1400 K in 9 ps and then to 100 K, and relaxed it. r²SCAN at 500 eV (PAW, Γ point, dipole correction) then relaxed it for up to 12 steps, towards 0.12 eV/Å. Atoms tagged 0 stayed where the potentials put them, and those tagged 2 moved as one body. The undoped stacks' and crystalline oxides' values were calculated beforehand in the DFT code, with the same PAW files. A threshold shift is the vacuum step of a blank, which is the same stack with a layer of HfO₂, less this stack's. The blank's layer has as many cations as this one. What HSE06 adds to the blank is taken from a blank with eight. No cell was tested for whether bonds still join the silica to the hafnia.", "check_against_measurements": "At this dose the method failed its check. With La, Al and Y, mean shifts from the blank were 0.165 V off, where predicting no shift gives 0.166, though the three came out in the measured order. From the stack with no layer, which wasn't the check's zero, they were 0.05 V off. The measured values were interpolated or scaled from other doses, and the other elements and quantities are unchecked at this one. No measured shift was compared for Sn.", "limits": "There is no silicon channel, gate metal or fixed charge, and the layer was put at the interface by hand. The potentials have no explicit long-range electrostatics. PET-MAD's energies favour large dipoles more than r²SCAN's do, so it probably exaggerates differences between layers. The slab's free faces can set its gap. The melt's height is fixed by an assumed volume for each oxide, which the added thickness mostly repeats.", "note": "This is one small glass. Its step scatters from glass to glass by 0.6 to 1.2 V, depending on the layer, so only the mean of many is a prediction. A state's shares are as the DFT code divides it among the atoms, and another division would give other shares.", "zero_of_the_shifts": "The blank only adds HfO₂ to HfO₂, which should shift nothing, yet its vacuum step lies 0.21 ± 0.05 V from that of the stack with no layer, for an unknown cause. So the zero of these shifts is unsure by about that much, and those from the blank were mostly more negative than the measured ones. This layer's mean shift is negative from the blank and positive from the stack with no layer, so the calculation doesn't show which way it moves a threshold.", "threshold_shift_of_all_cells_V": {"mean": -0.082, "standard_error": 0.066, "cells": 118, "mean_from_the_stack_with_no_layer": 0.111}, "r2SCAN": {"vacuum_step_hafnia_less_silica_eV": -2.048, "slab_gap_eV": 1.865, "highest_filled_state_shares": {"O": 0.95, "Si": 0.01, "Hf": 0.02, "Sn": 0.01}, "lowest_empty_state_shares": {"O": 0.52, "Si": 0.0, "Hf": 0.03, "Sn": 0.45}, "threshold_shift_V": 0.45, "largest_force_left_eV_per_angstrom": 0.807, "dopants": {"Sn": {"effective_coordination_number": 4.23, "oxygen_bond_angstrom": 2.0, "share_of_its_oxygens_on_Si": 0.44, "share_of_its_oxygens_on_Hf": 0.56}}, "Si_O_Si_bridges": 44, "oxygens_on_one_Si": 8, "O_O_bonds": 0}, "structure_from_the_learned_potentials": {"cell_angstrom": [10.5, 10.5, 28.0], "elements": "O O Si O O Si O Si Si O O O Si O O O O O O O O O O Si O O O O O Si Si O Si Si O O O O Si O O O O Si Si O Si Si Si O O Si Si O Si O O O Si O O O Si O Si O O Si O O O Si O O Hf O O O Hf O Hf O O O O O O Hf O O Hf O O O O O Hf O Hf O Hf O Hf O Hf Hf O Hf Hf Hf O Hf O O Hf O O Hf O Hf O Hf O O O O O O O O Hf Hf O Hf O O O O Hf O Hf O O O Sn O O O Sn O Sn O O O O Sn", "tags": "101110010000011110111100011001100101111000100010100000101101001000011010121221211211122112111121122211222212222121212122112212211112111222211212111111111111", "positions_angstrom": [[7.015, 7.504, 11.468], [4.267, 9.809, 8.738], [1.277, 0.994, 11.551], [9.811, 3.167, 13.258], [8.3, 2.541, 17.234], [1.011, 0.326, 6.69], [6.202, 9.382, 6.817], [7.348, 0.118, 11.921], [4.406, 6.244, 7.159], [1.91, 1.123, 5.589], [3.037, 5.492, 7.55], [6.726, 3.792, 5.129], [10.164, 8.204, 6.578], [1.172, 6.471, 9.788], [3.38, 5.445, 13.604], [0.853, 9.936, 11.856], [0.097, 1.96, 11.024], [7.624, 4.59, 7.548], [2.591, 8.863, 10.338], [5.922, 9.79, 11.985], [1.757, 1.61, 12.978], [2.404, 0.895, 10.309], [8.337, 10.475, 7.808], [10.288, 6.881, 9.119], [7.386, 8.302, 8.856], [1.906, 3.965, 9.283], [8.3, 9.715, 10.926], [5.408, 3.419, 7.411], [9.9, 5.67, 8.113], [2.203, 9.01, 11.935], [5.952, 8.218, 12.489], [10.489, 1.35, 7.396], [3.357, 1.663, 6.116], [1.757, 5.108, 10.415], [8.288, 2.269, 6.476], [0.74, 4.528, 11.52], [2.064, 7.495, 12.49], [4.108, 2.81, 13.359], [7.979, 8.211, 10.383], [9.252, 4.658, 5.626], [2.946, 2.609, 7.397], [0.332, 9.541, 5.964], [3.295, 9.792, 12.865], [2.288, 4.052, 7.725], [7.985, 3.82, 6.157], [8.599, 2.178, 9.112], [7.728, 2.778, 10.33], [4.647, 9.438, 7.196], [2.763, 10.122, 9.326], [0.233, 6.815, 5.943], [1.908, 10.267, 7.915], [6.268, 4.406, 8.401], [8.918, 1.454, 7.714], [4.84, 5.424, 5.793], [3.514, 3.992, 14.313], [10.433, 8.205, 8.192], [2.864, 7.763, 19.167], [6.484, 3.698, 9.813], [7.622, 9.087, 7.471], [9.251, 7.22, 10.291], [4.16, 0.255, 6.343], [5.475, 5.844, 8.368], [10.132, 3.366, 11.734], [4.175, 7.852, 6.949], [10.364, 5.351, 6.581], [8.543, 8.26, 6.418], [1.026, 4.237, 6.724], [3.316, 6.444, 12.382], [4.628, 7.359, 12.278], [4.233, 2.712, 5.199], [7.158, 1.583, 11.249], [5.255, 3.833, 5.815], [8.06, 4.263, 19.056], [6.69, 0.764, 22.81], [6.871, 2.454, 18.7], [6.693, 4.264, 22.82], [1.439, 0.762, 22.811], [8.098, 0.696, 18.883], [2.735, 9.504, 22.442], [0.375, 7.758, 19.209], [7.011, 6.02, 18.724], [9.46, 2.512, 21.051], [0.141, 9.471, 17.309], [10.04, 1.051, 15.373], [4.576, 4.217, 15.489], [9.132, 7.764, 22.863], [6.738, 6.01, 20.858], [4.441, 4.461, 17.401], [5.27, 2.439, 17.391], [6.735, 9.514, 20.853], [1.716, 6.016, 18.737], [3.043, 9.292, 17.169], [3.12, 6.135, 17.235], [5.569, 0.656, 19.19], [6.739, 2.52, 20.857], [0.42, 2.578, 17.25], [9.528, 4.22, 17.594], [1.487, 6.008, 20.858], [2.737, 2.508, 22.444], [6.691, 7.765, 22.812], [6.918, 9.586, 18.67], [5.588, 4.329, 19.184], [7.986, 9.51, 22.437], [4.207, 9.506, 21.051], [0.073, 0.762, 21.337], [7.988, 2.51, 22.441], [7.874, 0.223, 13.439], [7.987, 6.011, 22.444], [2.736, 6.006, 22.446], [0.072, 7.761, 21.338], [3.88, 7.758, 22.869], [4.262, 0.588, 17.053], [3.885, 4.256, 22.87], [9.777, 4.286, 15.566], [5.321, 7.758, 21.341], [8.25, 5.808, 17.064], [4.21, 6.008, 21.058], [9.571, 0.828, 17.284], [1.439, 7.758, 22.814], [0.076, 4.261, 21.341], [2.823, 4.073, 18.601], [1.649, 9.486, 18.686], [9.132, 0.758, 22.862], [9.458, 9.512, 21.045], [5.607, 7.797, 19.266], [3.88, 0.753, 22.864], [1.49, 2.518, 20.857], [8.096, 7.862, 18.604], [0.347, 4.261, 19.26], [0.33, 0.761, 19.186], [4.259, 7.754, 17.71], [5.326, 4.26, 21.345], [2.89, 1.18, 15.746], [1.648, 2.459, 18.8], [2.056, 3.69, 14.957], [4.212, 2.511, 21.057], [1.485, 9.509, 20.855], [9.135, 4.259, 22.864], [5.321, 0.758, 21.339], [0.294, 6.021, 17.363], [9.623, 7.678, 17.236], [1.442, 4.261, 22.819], [8.034, 9.934, 16.639], [9.46, 6.011, 21.055], [0.385, 2.71, 14.834], [9.284, 7.528, 15.325], [3.172, 5.527, 11.047], [5.217, 0.414, 15.044], [3.533, 0.985, 13.887], [5.578, 9.37, 17.126], [6.936, 9.887, 14.987], [8.726, 3.806, 11.055], [2.837, 0.877, 18.572], [6.402, 8.204, 14.056], [5.623, 6.145, 17.291], [8.408, 5.735, 14.844]]}, "structure_after_r2SCAN": {"cell_angstrom": [10.5, 10.5, 28.0], "elements": "O O Si O O Si O Si Si O O O Si O O O O O O O O O O Si O O O O O Si Si O Si Si O O O O Si O O O O Si Si O Si Si Si O O Si Si O Si O O O Si O O O Si O Si O O Si O O O Si O O Hf O O O Hf O Hf O O O O O O Hf O O Hf O O O O O Hf O Hf O Hf O Hf O Hf Hf O Hf Hf Hf O Hf O O Hf O O Hf O Hf O Hf O O O O O O O O Hf Hf O Hf O O O O Hf O Hf O O O Sn O O O Sn O Sn O O O O Sn", "tags": "101110010000011110111100011001100101111000100010100000101101001000011010121221211211122112111121122211222212222121212122112212211112111222211212111111111111", "positions_angstrom": [[7.11, 7.537, 11.516], [4.267, 9.809, 8.738], [1.287, 0.948, 11.542], [9.902, 3.168, 13.246], [8.441, 2.476, 17.204], [1.011, 0.326, 6.69], [6.202, 9.382, 6.817], [7.432, 0.115, 11.946], [4.406, 6.244, 7.159], [1.91, 1.123, 5.589], [3.037, 5.492, 7.55], [6.726, 3.792, 5.129], [10.164, 8.204, 6.578], [1.176, 6.473, 9.793], [3.576, 5.46, 13.546], [0.879, 9.9, 11.89], [0.114, 1.925, 11.043], [7.624, 4.59, 7.548], [2.573, 8.838, 10.315], [5.984, 9.818, 12.035], [1.774, 1.545, 13.008], [2.415, 0.862, 10.33], [8.337, 10.475, 7.808], [10.288, 6.881, 9.119], [7.386, 8.302, 8.856], [1.896, 3.948, 9.282], [8.34, 9.743, 10.892], [5.408, 3.419, 7.411], [9.9, 5.67, 8.113], [2.239, 8.984, 11.918], [5.999, 8.226, 12.477], [10.489, 1.35, 7.396], [3.357, 1.663, 6.116], [1.765, 5.106, 10.389], [8.288, 2.269, 6.476], [0.774, 4.513, 11.519], [2.14, 7.468, 12.506], [4.147, 2.789, 13.213], [8.009, 8.232, 10.365], [9.252, 4.658, 5.626], [2.946, 2.609, 7.397], [0.332, 9.541, 5.964], [3.354, 9.775, 12.823], [2.288, 4.052, 7.725], [7.985, 3.82, 6.157], [8.599, 2.178, 9.112], [7.738, 2.778, 10.33], [4.647, 9.438, 7.196], [2.763, 10.104, 9.309], [0.233, 6.815, 5.943], [1.908, 10.267, 7.915], [6.268, 4.406, 8.401], [8.918, 1.454, 7.714], [4.84, 5.424, 5.793], [3.59, 3.979, 14.185], [10.433, 8.205, 8.192], [3.008, 7.719, 19.026], [6.49, 3.69, 9.818], [7.622, 9.087, 7.471], [9.276, 7.235, 10.304], [4.16, 0.255, 6.343], [5.475, 5.844, 8.368], [10.156, 3.356, 11.695], [4.175, 7.852, 6.949], [10.364, 5.351, 6.581], [8.543, 8.26, 6.418], [1.026, 4.237, 6.724], [3.41, 6.443, 12.314], [4.677, 7.398, 12.15], [4.233, 2.712, 5.199], [7.23, 1.6, 11.321], [5.255, 3.833, 5.815], [8.21, 4.229, 18.998], [6.85, 0.726, 22.72], [6.976, 2.398, 18.644], [6.853, 4.226, 22.73], [1.599, 0.724, 22.721], [8.27, 0.629, 18.804], [2.894, 9.466, 22.352], [0.498, 7.668, 19.042], [7.186, 5.982, 18.642], [9.62, 2.474, 20.961], [0.408, 9.488, 17.248], [10.169, 0.972, 15.333], [4.604, 4.084, 15.411], [9.292, 7.726, 22.773], [6.898, 5.972, 20.768], [4.613, 4.425, 17.3], [5.415, 2.407, 17.319], [6.895, 9.476, 20.763], [1.881, 5.987, 18.594], [3.282, 9.296, 17.091], [3.308, 6.107, 17.122], [5.73, 0.607, 19.08], [6.899, 2.482, 20.766], [0.556, 2.512, 17.244], [9.638, 4.073, 17.62], [1.647, 5.97, 20.768], [2.897, 2.47, 22.354], [6.851, 7.727, 22.722], [7.069, 9.549, 18.636], [5.758, 4.288, 19.081], [8.146, 9.472, 22.347], [4.367, 9.468, 20.961], [0.233, 0.724, 21.247], [8.147, 2.472, 22.351], [8.004, 0.12, 13.466], [8.147, 5.973, 22.354], [2.896, 5.968, 22.356], [0.232, 7.723, 21.248], [4.04, 7.72, 22.779], [4.426, 0.583, 16.912], [4.045, 4.218, 22.78], [9.927, 4.004, 15.522], [5.481, 7.72, 21.251], [8.57, 5.823, 16.976], [4.369, 5.97, 20.968], [9.76, 0.788, 17.256], [1.599, 7.72, 22.724], [0.236, 4.223, 21.251], [2.976, 4.059, 18.477], [1.904, 9.507, 18.626], [9.292, 0.72, 22.772], [9.618, 9.474, 20.955], [5.754, 7.766, 19.14], [4.04, 0.715, 22.774], [1.649, 2.48, 20.767], [8.269, 7.823, 18.643], [0.508, 4.299, 19.136], [0.518, 0.72, 19.112], [4.443, 7.705, 17.58], [5.486, 4.222, 21.255], [3.028, 1.227, 15.637], [1.837, 2.428, 18.74], [2.059, 3.798, 14.729], [4.372, 2.473, 20.967], [1.645, 9.471, 20.765], [9.295, 4.221, 22.774], [5.481, 0.72, 21.249], [0.52, 6.053, 17.03], [9.78, 7.836, 17.332], [1.602, 4.223, 22.729], [8.317, 9.69, 16.613], [9.62, 5.973, 20.964], [0.651, 2.446, 14.581], [9.611, 7.719, 15.161], [3.192, 5.503, 11.015], [5.359, 0.392, 14.955], [3.697, 0.953, 13.778], [5.828, 9.358, 16.96], [7.057, 9.773, 14.998], [8.745, 3.802, 11.06], [3.018, 0.862, 18.472], [6.391, 8.151, 14.066], [5.834, 6.097, 17.174], [9.711, 5.846, 15.183]]}, "run_times": ["melt and quench of 2 cells with the learned potential PET-MAD, 64 runs (156 atoms): 2,024 to 5,084 s each on 4 vCPUs (AMD EPYC, Intel Xeon).", "r²SCAN relaxation, 128 runs (156 atoms): 91 to 918 s each on 16 vCPUs (AMD EPYC, Intel Xeon).", "HSE06 single point, 4 runs (156 atoms): 401 to 711 s each on 16 vCPUs (AMD EPYC, Intel Xeon)."]}